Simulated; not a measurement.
{"formula": "Mn3V2O8", "space_group": "I-4", "property": "band gap", "method": {"name": "HSE06, without phonons or spin–orbit coupling", "program": "dft", "known_error": "In our tests on 44 magnetic insulators of 3d metals, HSE06 missed the measured gap, mostly an edge of absorption, by 0.7 eV on average, and was usually too wide."}, "notes": ["HSE06's band edges were sought on its k-mesh, at points where the ground state's bands lie at or near their edges, and where its own levels pointed to a narrower gap. So a place that symmetry doesn't fix is usually taken from those bands, and is only rough.", "Excitations within a partly filled d shell can absorb light far below this gap.", "Coordinates of k are in the reciprocal axes of the conventional cell.", "The remaining notes are on the crystal's structure and ground state.", "r²SCAN+U can choose the wrong magnetic order, or give one to a crystal that really has none."], "structure": {"cell": {"a": 7.005, "c": 19.534}, "sites": [["Mn", "2a", 0, 0, 0], ["Mn", "4e", 0, 0, 0.2726], ["Mn", "4f", 0, 0.5, 0.0246], ["Mn", "8g", 0.2396, 0.245, 0.3733], ["V", "2b", 0, 0, 0.5], ["V", "2c", 0, 0.5, 0.25], ["V", "8g", 0.1504, 0.7529, 0.8759], ["O", "8g", 0.0034, 0.2764, 0.9476], ["O", "8g", 0.0035, 0.199, 0.811], ["O", "8g", 0.043, 0.2727, 0.1009], ["O", "8g", 0.0514, 0.2251, 0.6449], ["O", "8g", 0.0471, 0.2943, 0.2948], ["O", "8g", 0.0536, 0.2047, 0.4553]], "relaxed_in": "r²SCAN+U (U = 1.7 eV on Mn and 1 eV on V)", "starting_structure": "a calculated one from the Materials Project"}, "values": {"band_gap_eV": 2.87, "gap_type": "direct", "valence_top_at": "near k = (0, 0, 0.67)", "conduction_bottom_at": "near k = (0, 0, 0.67)", "least_direct_gap_eV": 2.87, "sizes_of_the_largest_moments_within_atomic_spheres_μB": {"Mn": 4.29}}, "measured": ["Measured on Mn3V2O8 (Cmce): ordered moment 3.9 μB (for Mn, 3.04 K, neutron powder diffraction).", "Measured on Mn3V2O8 (Cmce): ordered moment 4 μB (for Mn, 3.04 K, neutron powder diffraction)."], "ground_state": {"method": "r²SCAN+U", "program": "dft", "energy_above_hull_meV_per_atom": 14, "band_gap_eV": 1.9, "magnetic_order": "ferrimagnetic"}, "notes_on_the_results": {"notes": ["Both edges belong to the majority spin.", "The valence bands are as high at Γ, to within 0.01 eV.", "The conduction bands are as low at the zone-boundary point k = (0, 0, 1), to within 0.01 eV.", "The remaining notes are on the crystal's structure and ground state.", "The crystal lies 14 meV per atom above another structure of this formula, a measured one (COD 1563129) in space group Cmce."]}, "run_times": {"this_property": ["HSE06 single point with band energies (39 atoms, 3×3×3 k-mesh, bands at 5 k-points, spin-polarised): 3.1 min on 32 vCPUs (Intel Xeon)."]}}